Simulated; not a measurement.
{"formula": "LiBa2OsO6", "space_group": "Fm-3m", "property": "surface energy and work function", "of": {"face": "(1 1 1)", "terminations": ["BaO3, with Os at 1.11 Å beneath it as cut", "Li, with BaO3 at 1.23 Å beneath it as cut"]}, "method": {"name": "r²SCAN on a slab", "program": "dft", "known_error": "In our r²SCAN tests on four faces of Fe and Ni, work functions were 0.25 to 1.0 eV too low, and Fe's mean surface energy matched measurement; other magnets' are untested."}, "notes": ["The slab was started in the crystal's magnetic order, and no other was tried at the face.", "The surface stress is rough: in our test on one face of a metal, it went from 0.8 to 1.9 N/m with the mesh and the thickness.", "The moments are sizes, for each element's outermost atoms, however deep those lie. Each is within a sphere whose radius is about 0.4 of its atom's shortest bond, so a change in that bond at the face changes the value by that alone.", "The cut breaks 21.1 Ba–O (2.87 Å) and 10.6 Li–O (2.16 Å) bonds per nm², for the two new faces together.", "The slab's two sides differ, so its energy and stress are their means, and any pair of numbers is in the order of the terminations.", "The slab is bare and stoichiometric. A learned potential (PET-OMat) chose its cut and starting positions, from which r²SCAN relaxed it, with its middle held. A reconstruction may have been missed, and no other thickness was tried.", "The values leave out spin–orbit coupling.", "The remaining notes are on the crystal's structure and ground state.", "Without a U, r²SCAN can turn an insulating oxide or halide with moments into a metal.", "The magnetic orders were compared without spin–orbit coupling, which is strong on Os, and can change which is lowest.", "r²SCAN can give a metal moments that are too large, or that the real one lacks, and can choose the wrong order."], "values": {"mean_surface_energy_J_per_m2": 0.65, "work_function_eV": [3.61, 2.86], "mean_tensile_surface_stress_averaged_over_directions_N_per_m": 0.4, "outer_atoms_move_out_from_slab_middle_A": [{"Ba": -0.1, "O": -0.05}, {"Li": -0.6}], "moment_within_spheres_of_topmost_atoms_μB": [{"Os": 0.18}, {"Os": 0.64}], "their_moment_within_spheres_in_the_crystal_μB": [{"Os": 0.44}, {"Os": 0.44}]}, "structure": {"cell": {"a": 8.099}, "sites": [["Li", "4a", 0, 0, 0], ["Ba", "8c", 0.25, 0.25, 0.25], ["Os", "4b", 0.5, 0.5, 0.5], ["O", "24e", 0.2669, 0, 0]], "relaxed_in": "r²SCAN", "starting_structure": "a measured one from the Crystallography Open Database", "slab": {"atoms": 30, "thickness_A": 14.0, "surface_cell": {"a": 5.73, "b": 5.73, "gamma": 120.0}}}, "ground_state": {"method": "r²SCAN", "program": "dft", "energy_above_hull_meV_per_atom": 0, "magnetic_order": "ferromagnetic"}, "notes_on_the_results": {"notes": ["Another cut of this face gives 0.64 J/m²."]}, "run_times": {"this_property": ["The learned potential PET-OMat, first guess at the structure, which DFT may not use (10 atoms): 10 s on 4 vCPUs (AMD EPYC).", "The learned potential PET-OMat, screening and relaxations of candidate slabs, 3 runs (at most 96 atoms): from 69 s (1 face) to 2.4 min (7 faces) on 16 vCPUs (Intel Xeon), summing to 5.2 min.", "r²SCAN relaxation in a fixed cell, 5 runs (spin-polarised, cell with vacuum): from 41 s (30 atoms, 49 k-points, 4 steps) to 6.9 min (60 atoms, 28 k-points, 8 steps) on 16 vCPUs (AMD EPYC), summing to 12 min.", "r²SCAN single point, 10 runs (spin-polarised): from 32 s (10 atoms, 1,400 k-points) to 6.2 min (60 atoms, 50 k-points, cell with vacuum) on 16 vCPUs (AMD EPYC), summing to 19 min.", "Together these used 9.7 vCPU-hours.", "These runs were for 5 cuts of its faces together."]}}